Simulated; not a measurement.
{"material": "amorphous SiO₂/largely crystalline HfO₂ with an oxide layer of 50% Po and 50% Y, at 3.6×10¹⁴ cations/cm²", "family": "thinner and thicker dipole layers between amorphous silica and largely crystalline hafnia", "design": {"dopant": "Y", "codopant": "Po", "share": 50, "cations": 4}, "added_cations_1e14_per_cm2": {"Po": 1.81, "Y": 1.81}, "method": "Learned potentials made this structure. NEP89 quenched the two films, and PET-MAD relaxed them, and then, with every mass set to 25 u, melted the middle of the stack at 5000 K, held it at 3200 K for 4.5 ps, cooled it to 1400 K in 9 ps and then to 100 K, and relaxed it. r²SCAN at 500 eV (PAW, Γ point, dipole correction) then relaxed it for up to 12 steps, towards 0.12 eV/Å. Atoms tagged 0 stayed where the potentials put them, and those tagged 2 moved as one body. The undoped stacks' and crystalline oxides' values were calculated beforehand in the DFT code, with the same PAW files. A threshold shift is the vacuum step of a blank, which is the same stack with a layer of HfO₂, less this stack's. The blank's layer has as many cations as this one. What HSE06 adds to the blank is taken from a blank with eight. No cell was tested for whether bonds still join the silica to the hafnia.", "check_against_measurements": "At this dose the method failed its check. With La, Al and Y, mean shifts from the blank were 0.165 V off, where predicting no shift gives 0.166, though the three came out in the measured order. From the stack with no layer, which wasn't the check's zero, they were 0.05 V off. The measured values were interpolated or scaled from other doses, and the other elements and quantities are unchecked at this one. No measured shift was compared for Po. Measured with Y alone, in other stacks: −0.14 V for 0.1 nm of its oxide, and −0.22 V for 0.7 nm (Zheng et al., IEEE Transactions on Electron Devices, 2022).", "limits": "There is no silicon channel, gate metal or fixed charge, and the layer was put at the interface by hand. The potentials have no explicit long-range electrostatics. PET-MAD's energies favour large dipoles more than r²SCAN's do, so it probably exaggerates differences between layers. The slab's free faces can set its gap. The melt's height is fixed by an assumed volume for each oxide, which the added thickness mostly repeats.", "note": "This is one small glass. Its step scatters from glass to glass by 0.6 to 1.2 V, depending on the layer, so only the mean of many is a prediction. A state's shares are as the DFT code divides it among the atoms, and another division would give other shares.", "zero_of_the_shifts": "The blank only adds HfO₂ to HfO₂, which should shift nothing, yet its vacuum step lies 0.21 ± 0.05 V from that of the stack with no layer, for an unknown cause. So the zero of these shifts is unsure by about that much, and those from the blank were mostly more negative than the measured ones.", "threshold_shift_of_all_cells_V": {"mean": -0.517, "standard_error": 0.073, "cells": 127, "mean_from_the_stack_with_no_layer": -0.297}, "r2SCAN": {"vacuum_step_hafnia_less_silica_eV": -1.791, "slab_gap_eV": 4.232, "highest_filled_state_shares": {"O": 0.94, "Si": 0.02, "Hf": 0.02, "Y": 0.01, "Po": 0.01}, "lowest_empty_state_shares": {"O": 0.4, "Si": 0.0, "Hf": 0.58, "Y": 0.0, "Po": 0.01}, "threshold_shift_V": 0.085, "largest_force_left_eV_per_angstrom": 0.081, "dopants": {"Po": {"effective_coordination_number": 3.59, "oxygen_bond_angstrom": 2.066, "share_of_its_oxygens_on_Si": 0.5, "share_of_its_oxygens_on_Hf": 0.62}, "Y": {"effective_coordination_number": 4.55, "oxygen_bond_angstrom": 2.239, "share_of_its_oxygens_on_Si": 0.44, "share_of_its_oxygens_on_Hf": 0.67}}, "Si_O_Si_bridges": 43, "oxygens_on_one_Si": 10, "O_O_bonds": 0}, "structure_from_the_learned_potentials": {"cell_angstrom": [10.5, 10.5, 28.0], "elements": "O O O O O Si Si O Si Si Si Si O O O O O O Si O O O Si O Si Si O Si Si O O O O O O Si O O O O Si O O O O Si Si Si O O O Si Si Si O O O O O O O Si O O O Si O O Si Si O O Hf Hf O Hf Hf O Hf O O O O O Hf O O O O Hf O O Hf Hf Hf Hf Hf O Hf O O Hf Hf O O O O O O O O Hf O O Hf O Hf O O O O O Hf O O Hf O O O O O Hf O O O O Hf O Hf O O O Hf O O Y O O O O Y O Po Po O", "tags": "11100010101011010011110001001100010111001110101101010011110111000111000021212112221112111112212111112221211122222222222121111112212221112112122211111111111", "positions_angstrom": [[7.311, 0.515, 9.886], [1.203, 7.735, 9.84], [9.9, 8.754, 12.88], [3.056, 2.138, 5.311], [9.836, 2.84, 7.604], [6.588, 8.017, 8.56], [7.674, 6.37, 10.907], [6.633, 6.939, 7.356], [2.705, 8.22, 9.374], [5.746, 5.693, 6.868], [6.266, 3.578, 11.234], [9.728, 3.36, 6.049], [9.441, 9.614, 10.424], [3.929, 4.725, 17.24], [7.892, 8.933, 8.406], [2.562, 0.474, 11.449], [4.562, 0.267, 6.478], [6.863, 2.815, 7.544], [4.207, 4.982, 13.236], [1.511, 2.894, 11.766], [6.922, 2.217, 11.886], [6.62, 7.248, 9.981], [1.737, 2.535, 6.145], [1.404, 1.349, 7.221], [3.181, 6.99, 6.724], [0.24, 6.385, 9.944], [0.522, 5.616, 8.553], [4.098, 9.515, 7.345], [9.428, 10.006, 12.0], [0.713, 4.633, 13.635], [2.936, 9.624, 8.496], [5.341, 8.984, 8.234], [10.031, 4.957, 6.175], [10.486, 0.749, 12.123], [1.696, 6.51, 6.323], [1.2, 1.392, 11.239], [3.544, 8.577, 10.726], [9.38, 3.765, 15.347], [3.284, 7.019, 8.358], [5.412, 4.876, 8.23], [3.738, 9.836, 11.743], [0.671, 1.549, 9.702], [5.321, 4.064, 12.446], [1.871, 3.975, 6.913], [2.676, 10.198, 15.387], [6.883, 3.196, 5.949], [0.47, 3.712, 14.974], [3.641, 8.934, 14.859], [3.531, 8.483, 6.222], [0.389, 1.428, 17.201], [0.426, 2.668, 5.189], [1.444, 4.47, 12.186], [5.512, 3.273, 8.344], [0.095, 1.511, 8.176], [9.155, 6.628, 10.209], [7.525, 6.795, 12.43], [0.67, 5.373, 11.119], [7.292, 4.748, 10.779], [6.562, 4.777, 5.82], [5.237, 0.054, 11.603], [7.869, 10.392, 12.371], [8.529, 10.149, 9.2], [9.449, 0.382, 8.079], [4.343, 6.039, 6.144], [8.344, 2.953, 5.341], [6.764, 0.644, 11.428], [5.489, 2.971, 9.926], [2.937, 5.065, 12.227], [0.892, 5.282, 7.015], [4.426, 1.811, 6.102], [4.299, 2.592, 7.525], [5.72, 2.302, 5.254], [7.456, 1.745, 22.381], [0.478, 2.788, 18.725], [2.203, 0.602, 22.8], [0.517, 7.986, 18.651], [3.955, 1.752, 22.381], [5.815, 9.355, 19.252], [9.23, 0.178, 17.392], [2.2, 5.855, 22.808], [0.452, 3.005, 20.802], [9.203, 8.295, 22.75], [8.915, 7.102, 15.2], [1.131, 4.38, 16.324], [3.771, 3.014, 18.569], [5.707, 0.601, 22.804], [1.22, 2.304, 14.675], [0.452, 6.705, 16.971], [2.297, 1.612, 18.943], [7.271, 2.519, 18.694], [9.112, 1.692, 18.96], [0.45, 5.53, 20.994], [3.95, 7.005, 22.378], [2.111, 0.25, 17.414], [9.203, 9.663, 21.272], [5.899, 5.272, 17.371], [7.424, 8.075, 18.641], [5.679, 4.085, 19.13], [9.256, 5.579, 17.218], [9.205, 9.428, 19.09], [9.2, 5.853, 22.811], [0.452, 1.748, 22.381], [5.704, 9.666, 21.275], [3.667, 4.077, 14.53], [5.702, 5.857, 22.808], [5.432, 6.989, 18.391], [5.491, 1.626, 18.301], [7.48, 6.571, 17.193], [7.455, 0.28, 20.983], [5.702, 3.044, 22.755], [9.203, 3.04, 22.764], [2.202, 9.669, 21.272], [2.199, 8.296, 22.744], [0.452, 8.256, 20.791], [7.453, 7.002, 22.38], [0.452, 0.283, 20.986], [9.202, 4.412, 21.289], [7.462, 3.003, 20.802], [5.699, 8.298, 22.75], [3.188, 2.037, 16.686], [3.953, 8.257, 20.792], [2.956, 7.548, 15.498], [2.391, 5.974, 16.663], [2.116, 4.123, 19.144], [9.249, 6.936, 18.804], [5.813, 0.158, 16.732], [6.333, 5.006, 15.377], [7.457, 8.252, 20.794], [3.952, 5.53, 20.995], [7.52, 3.964, 17.346], [3.956, 0.283, 20.988], [5.702, 4.418, 21.286], [2.204, 3.043, 22.756], [7.627, 1.418, 16.853], [9.661, 4.34, 18.795], [7.405, 9.42, 17.17], [0.451, 7.004, 22.378], [4.767, 6.4, 13.636], [4.028, 8.382, 18.761], [9.201, 0.597, 22.802], [0.502, 9.37, 17.194], [7.454, 5.529, 20.994], [2.2, 4.416, 21.285], [3.954, 3.005, 20.799], [2.48, 7.021, 18.377], [6.691, 7.03, 14.362], [4.035, 9.926, 17.501], [5.229, 9.019, 15.308], [3.58, 9.209, 13.233], [2.13, 9.424, 19.159], [7.295, 3.034, 15.262], [9.278, 10.128, 15.358], [3.328, 2.003, 14.656], [10.334, 8.497, 14.891], [5.538, 1.546, 15.276]]}, "structure_after_r2SCAN": {"cell_angstrom": [10.5, 10.5, 28.0], "elements": "O O O O O Si Si O Si Si Si Si O O O O O O Si O O O Si O Si Si O Si Si O O O O O O Si O O O O Si O O O O Si Si Si O O O Si Si Si O O O O O O O Si O O O Si O O Si Si O O Hf Hf O Hf Hf O Hf O O O O O Hf O O O O Hf O O Hf Hf Hf Hf Hf O Hf O O Hf Hf O O O O O O O O Hf O O Hf O Hf O O O O O Hf O O Hf O O O O O Hf O O O O Hf O Hf O O O Hf O O Y O O O O Y O Po Po O", "tags": "11100010101011010011110001001100010111001110101101010011110111000111000021212112221112111112212111112221211122222222222121111112212221112112122211111111111", "positions_angstrom": [[7.346, 0.545, 9.86], [1.232, 7.767, 9.832], [10.081, 8.765, 12.686], [3.056, 2.138, 5.311], [9.836, 2.84, 7.604], [6.588, 8.017, 8.56], [7.75, 6.383, 10.832], [6.633, 6.939, 7.356], [2.727, 8.227, 9.358], [5.746, 5.693, 6.868], [6.354, 3.6, 11.182], [9.728, 3.36, 6.049], [9.506, 9.676, 10.37], [4.242, 4.803, 16.985], [7.892, 8.933, 8.406], [2.649, 0.546, 11.388], [4.562, 0.267, 6.478], [6.863, 2.815, 7.544], [4.368, 5.147, 13.085], [1.643, 2.99, 11.691], [7.036, 2.258, 11.856], [6.632, 7.252, 9.984], [1.737, 2.535, 6.145], [1.404, 1.349, 7.221], [3.181, 6.99, 6.724], [0.276, 6.423, 9.918], [0.522, 5.616, 8.553], [4.098, 9.515, 7.345], [9.539, 10.073, 11.936], [1.079, 4.791, 13.622], [2.936, 9.624, 8.496], [5.341, 8.984, 8.234], [10.031, 4.957, 6.175], [10.571, 0.838, 12.089], [1.696, 6.51, 6.323], [1.286, 1.478, 11.198], [3.619, 8.611, 10.658], [9.638, 3.773, 15.036], [3.284, 7.019, 8.358], [5.412, 4.876, 8.23], [3.82, 9.89, 11.639], [0.703, 1.605, 9.684], [5.435, 4.087, 12.411], [1.871, 3.975, 6.913], [2.984, 10.353, 15.144], [6.883, 3.196, 5.949], [0.739, 3.73, 14.836], [3.894, 9.026, 14.688], [3.531, 8.483, 6.222], [0.709, 1.526, 16.88], [0.426, 2.668, 5.189], [1.633, 4.579, 12.098], [5.512, 3.273, 8.344], [0.095, 1.511, 8.176], [9.19, 6.668, 10.105], [7.733, 6.806, 12.355], [0.713, 5.452, 11.128], [7.374, 4.76, 10.714], [6.562, 4.777, 5.82], [5.315, 0.122, 11.561], [7.971, 10.428, 12.338], [8.539, 10.152, 9.179], [9.449, 0.382, 8.079], [4.343, 6.039, 6.144], [8.344, 2.953, 5.341], [6.85, 0.681, 11.406], [5.524, 2.969, 9.927], [3.128, 5.182, 12.018], [0.892, 5.282, 7.015], [4.426, 1.811, 6.102], [4.299, 2.592, 7.525], [5.72, 2.302, 5.254], [7.785, 1.877, 22.033], [0.808, 2.985, 18.329], [2.532, 0.734, 22.452], [0.833, 8.086, 18.331], [4.284, 1.884, 22.032], [6.129, 9.487, 18.9], [9.545, 0.295, 17.046], [2.529, 5.987, 22.46], [0.781, 3.137, 20.454], [9.532, 8.427, 22.402], [9.252, 7.138, 14.994], [1.295, 4.3, 16.303], [4.109, 3.107, 18.28], [6.036, 0.733, 22.456], [1.523, 2.37, 14.452], [0.768, 6.747, 16.682], [2.588, 1.76, 18.642], [7.651, 2.682, 18.352], [9.446, 1.81, 18.59], [0.779, 5.662, 20.645], [4.28, 7.137, 22.03], [2.408, 0.37, 17.13], [9.532, 9.795, 20.923], [6.187, 5.382, 17.087], [7.72, 8.224, 18.302], [6.034, 4.213, 18.812], [9.501, 5.716, 16.926], [9.512, 9.55, 18.738], [9.53, 5.985, 22.463], [0.781, 1.88, 22.033], [6.033, 9.798, 20.927], [3.77, 4.297, 14.392], [6.032, 5.989, 22.459], [5.707, 7.119, 18.047], [5.843, 1.782, 17.98], [7.732, 6.712, 16.864], [7.784, 0.412, 20.635], [6.031, 3.176, 22.407], [9.533, 3.172, 22.415], [2.531, 9.801, 20.924], [2.528, 8.428, 22.396], [0.781, 8.388, 20.443], [7.782, 7.134, 22.032], [0.781, 0.415, 20.637], [9.531, 4.544, 20.94], [7.791, 3.135, 20.454], [6.028, 8.43, 22.402], [3.508, 2.171, 16.415], [4.282, 8.389, 20.444], [3.268, 7.652, 15.396], [2.665, 5.991, 16.477], [2.444, 4.285, 18.801], [9.535, 7.069, 18.455], [6.128, 0.313, 16.428], [6.54, 5.105, 15.093], [7.786, 8.384, 20.446], [4.281, 5.662, 20.647], [7.844, 4.118, 16.988], [4.285, 0.415, 20.64], [6.032, 4.55, 20.937], [2.534, 3.175, 22.407], [7.939, 1.551, 16.496], [9.865, 4.449, 18.556], [7.706, 9.545, 16.819], [0.78, 7.136, 22.029], [4.983, 6.557, 13.417], [4.335, 8.509, 18.422], [9.53, 0.729, 22.453], [0.821, 9.445, 16.864], [7.784, 5.661, 20.646], [2.529, 4.548, 20.936], [4.284, 3.137, 20.45], [2.774, 7.112, 18.123], [6.911, 7.171, 14.232], [4.356, 10.095, 17.214], [5.502, 9.147, 15.039], [3.685, 9.197, 13.083], [2.442, 9.538, 18.815], [7.544, 3.164, 14.898], [9.62, 10.166, 15.042], [3.616, 2.179, 14.414], [10.646, 8.519, 14.623], [5.799, 1.686, 14.955]]}, "run_times": ["melt and quench of 2 cells with the learned potential PET-MAD, 64 runs (155 atoms): 2,011 to 4,575 s each on 4 vCPUs (AMD EPYC, Intel Xeon).", "r²SCAN relaxation, 128 runs (155 atoms): 317 to 1,698 s each on 16 vCPUs (AMD EPYC, Intel Xeon).", "HSE06 single point, 4 runs (155 atoms): 602 to 861 s each on 16 vCPUs (AMD EPYC)."]}